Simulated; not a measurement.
{"formula": "Sc2Co", "space_group": "I4/mcm", "property": "relaxed structure and ground state", "method": {"name": "r²SCAN", "program": "dft", "in_general": "The crystal is relaxed with density functional theory in a plane-wave PAW code, using r²SCAN, a meta-GGA functional, with spin. DFT starts from a learned potential's guess (PET-MAD or PET-OMat) where that lies near the starting structure, and from the starting structure too where the guess goes far. A few collinear magnetic orders are tried wherever a moment survives, and the relaxation keeps the starting symmetry unless such an order lowers it. All this is at 0 K, for perfectly ordered crystals, without zero-point energy, spin–orbit coupling, a Hubbard U or long-range dispersion forces.", "caveats": ["In our tests r²SCAN made most magnetic metals' net moments too large, a few by over half. A weak moment can be several times too large, and even a large one may not be real.", "r²SCAN puts the magnetic metals Cr, Fe and Co too low in energy beside many of their compounds, so one that has been made can seem unstable, most of all where that element is among its competing phases. In our tests, the formation energies of CoSb, Co₂P, Zr₂Co, HfCo₂, FeGe, FeSi and Cr₃Si lay about 0.1 to 0.2 eV per atom above measured ones, but those of Pt's alloys with Cr or Fe (CrPt₃, FePt, FePt₃ and Fe₃Pt) lay about as far below."]}, "notes": ["r²SCAN puts the magnetic metals Cr, Fe and Co too low in energy beside many of their compounds, so one that has been made can seem unstable, most of all where that element is among its competing phases. In our tests, the formation energies of CoSb, Co₂P, Zr₂Co, HfCo₂, FeGe, FeSi and Cr₃Si lay about 0.1 to 0.2 eV per atom above measured ones, but those of Pt's alloys with Cr or Fe (CrPt₃, FePt, FePt₃ and Fe₃Pt) lay about as far below.", "In our tests r²SCAN made most magnetic metals' net moments too large, a few by over half. A weak moment can be several times too large, and even a large one may not be real."], "structure": {"cell": {"a": 6.325, "c": 5.623}, "sites": [["Sc", "8h", 0.1797, 0.6797, 0], ["Co", "4a", 0, 0, 0.25]], "relaxed_in": "r²SCAN", "starting_structure": "a measured one from the Crystallography Open Database", "before_relaxation": {"space_group": "I4/mcm", "cell": {"a": 6.377, "c": 5.618}, "sites": [["Sc", "8h", 0.1744, 0.6744, 0], ["Co", "4a", 0, 0, 0.25]]}}, "values": {"volume_Å3_per_atom": 18.74, "density_g_per_cm3": 4.4, "formation_energy_eV_per_atom": -0.134, "cohesive_energy_eV_per_atom": 4.39, "band_gap_eV": 0.0, "magnetic_order": "antiferromagnetic", "net_spin_moment_μB_per_formula_unit": 0.0, "largest_atomic_spin_moment_μB": 0.87}, "measured": ["Measured at an unlisted temperature: a = 6.377 Å and c = 5.618 Å (Havinga et al., Journal of the Less-Common Metals 27, 169, 1972; COD 1524513). The relaxed volume is 1.5% smaller. In the measured cell, the relaxed fractional coordinates put every atom within 0.05 Å of its measured place."], "notes_on_the_results": {"notes": ["Relaxed Sc₂Co: space group I4/mcm, 6 atoms in the primitive cell, 18.74 Å³ per atom, 4.40 g/cm³", "Neighbours: Sc has 4 Co at 2.71 Å and 11 Sc at 3.08 to 3.62 Å. Co has 8 Sc at 2.71 Å and 2 Co at 2.81 Å.", "Formation energy: −0.134 eV per atom, from hcp Sc (space group P6_3/mmc, ferromagnetic in r²SCAN, unlike the real metal; the moments lower it by about 40 meV per atom) and ferromagnetic fcc Co (space group Fm-3m, lower in r²SCAN than its usual form).", "Cohesive energy: 4.39 eV per atom, from free atoms. The elements' own are Sc 4.03, Co 4.73. The calculated values leave out spin–orbit coupling, which lowers the cohesive energy of this crystal by 0.04 eV per atom, to 4.35. That estimate has only the changes in the elements' own cohesive energies.", "Magnetism: antiferromagnetic, with no net moment. Spins are opposed in all of the Co–Co pairs at 2.81 Å. The spins form alternating (001) layers, 2.8 Å apart. The moments within atomic spheres, whose radii are about 0.4 of each atom's shortest bond and so grow with it, are Co ±0.87 μB.", "This is the lowest state found from 17 collinear starts. On the structure relaxed from parallel spins, rougher runs with fewer k-points give the states these energies in meV per Co, by the share of pairs that are opposed: this order (all of Co–Co at 2.82 Å and none at 4.44 Å), −14.9; all of Co–Co at 2.82 Å and all at 4.44 Å, −3.3; Co opposed to Sc (all of Co–Sc at 2.70 Å, none of Co–Co at 2.82 Å and none at 4.44 Å) (0.2 μB on Sc and 0.5 μB on Co), 0. With each relaxed and with the full k-points, this state lies 17.1 meV per Co below the state that parallel spins led to. Some spins of a parallel start turned over by themselves, so there is no relaxed parallel state to compare with. The list leaves out further states, from +10.6 up.", "Band gap (r²SCAN): none, so it is a metal. The density of states at the Fermi level, averaged over about 0.1 eV, is 0.97 per eV per atom."]}, "run_times": {"this_calculation": ["r²SCAN single point, 20 runs: from 3 s (6 atoms, 7×7×7 k-mesh, light settings) to 74 s (6 atoms, 7×7×7 k-mesh, spin-polarised, light settings) on 4 vCPUs, summing to 7.4 min.", "r²SCAN single point (12 atoms, 144 k-points, spin-polarised, light settings): 11 s on 16 vCPUs (Intel Xeon).", "r²SCAN single point (12 atoms, 144 k-points, spin-polarised, light settings): 3 s on one H100 GPU.", "r²SCAN relaxation (6 atoms, 7×7×7 k-mesh, spin-polarised, 5 steps): 14 s on 16 vCPUs (AMD EPYC).", "r²SCAN relaxation (12 atoms, 180 k-points, spin-polarised, 5 steps): 4 s on one H100 GPU.", "r²SCAN relaxation (6 atoms, 7×7×7 k-mesh, spin-polarised, 5 steps): 31 s on 4 vCPUs (AMD EPYC 9R45).", "r²SCAN single point with band energies (12 atoms, 384 k-points, bands at 113 k-points, spin-polarised): 26 s on 16 vCPUs (Intel Xeon).", "Together these used 45 vCPU-minutes and 7 s of an H100."]}}